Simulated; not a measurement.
{"formula": "Mg2ScSbO6", "space_group": "R3", "property": "relaxed structure and formation energy", "method": {"name": "r²SCAN", "program": "dft", "known_error": "On oxides and halides in our tests, it missed measured formation enthalpies by 0.07 eV per atom and volumes by 1% on average. Its competing phases and elements may have used any of our builds. Put on one zero, their energies agreed within 0.13 meV per atom in nine of ten, but about one magnetic run in fifty ended in another state."}, "notes": ["A learned potential took the relaxation's first steps, and DFT finished it. No distortion of lower symmetry was looked for, except any that an order of spins or orbitals brings, so the crystal may be unstable against one.", "The values with spin–orbit coupling rest on a further run, with no atom moved. All the others leave it out.", "The hull is built from a list of measured and predicted phases of these elements, in the same method. Most of those were relaxed by a learned potential and then loosely by DFT, which in a few left the potential's cell as it was.", "In our tests the cohesive energies of 22 transition metals missed by 0.4 eV per atom on average, and a compound carries its elements' errors in proportion.", "A label such as Mg1 counts that element's sites, in the structure's order.", "Our list of phases has no other structure of this formula, so none was compared.", "The gap in r²SCAN is typically 20 to 30% too narrow, by our tests."], "structure": {"cell": {"a": 5.205, "c": 14.033}, "sites": [["Mg", "3a", 0, 0, 0], ["Mg", "3a", 0, 0, 0.4952], ["Sc", "3a", 0, 0, 0.2098], ["Sb", "3a", 0, 0, 0.7025], ["O", "9b", 0.0339, 0.3464, 0.7706], ["O", "9b", 0.041, 0.6709, 0.275]], "relaxed_in": "r²SCAN", "before_relaxation": {"source": "a calculated one from the Alexandria database", "space_group": "R3", "cell": {"a": 5.264, "c": 14.178}, "sites": [["Mg", "3a", 0, 0, 0], ["Mg", "3a", 0, 0, 0.4949], ["Sc", "3a", 0, 0, 0.2104], ["Sb", "3a", 0, 0, 0.7026], ["O", "9b", 0.0346, 0.3477, 0.7707], ["O", "9b", 0.041, 0.6715, 0.2748]]}}, "values": {"formation_energy_eV_per_atom": -2.749, "energy_above_hull_meV_per_atom": 0, "cohesive_energy_eV_per_atom": 5.45, "band_gap_eV": 4.64, "gap_is_direct": false, "least_direct_gap_eV": 4.74, "density_g_per_cm3": 4.71, "volume_Å3_per_atom": 10.98, "magnetic_order": "none", "formation_energy_with_spin_orbit_eV_per_atom": -2.745, "band_gap_with_spin_orbit_eV": 4.64, "least_direct_gap_with_spin_orbit_eV": 4.74, "dimensions_of_bonding": 3, "is_polar": true, "nearest_neighbours_Å": {"Sb–O": 1.97, "Mg–O": 2.03, "Sc–O": 2.05}, "neighbours": {"Mg1": "6 O (3 at 2.03 and 3 at 2.18 Å) [MgO₆ octahedron, angles 80 to 105°]", "Mg2": "6 O (3 at 2.05 and 3 at 2.21 Å) [MgO₆ octahedron, angles 74 to 105°]", "Sc": "6 O (3 at 2.05 and 3 at 2.20 Å) [ScO₆ octahedron, angles 79 to 102°]", "Sb": "6 O (3 at 1.97 and 3 at 2.02 Å) [SbO₆ octahedron, angles 82 to 98°]", "O1": "1 Sb at 1.97 Å, 2 Mg at 2.05 and 2.18 Å and 1 Sc at 2.20 Å", "O2": "1 Sb at 2.02 Å, 2 Mg at 2.03 and 2.21 Å and 1 Sc at 2.05 Å"}, "shortest_distances_of_other_pairs_Å": {"Mg–Sb": 2.91, "Mg–Sc": 2.94, "Sc–Sb": 3.75, "Mg–Mg": 3.77}, "lowest_mixture_of_other_formulas": [{"formula": "Mg4Sb2O9", "space_group": "P-3c1", "share_of_atoms": 0.75, "formation_energy_eV_per_atom": -2.375, "structure_is_from": "Alexandria"}, {"formula": "Sc2O3", "space_group": "Ia-3", "share_of_atoms": 0.25, "formation_energy_eV_per_atom": -3.857, "structure_is_from": "the Materials Project"}], "energy_above_that_mixture_meV_per_atom": -4}, "notes_on_the_results": {"notes": ["Through its 6 O, Mg1 shares a face with 1 Sc, edges with 3 Sb, and corners with 6 Mg (Mg–O–Mg 126 to 130°) and 3 Sc. Through its 6 O, Mg2 shares a face with 1 Sb, edges with 3 Sc, and corners with 6 Mg (Mg–O–Mg 126 to 130°) and 3 Sb. Through its 6 O, Sc shares a face with 1 Mg, edges with 3 Mg, and corners with 3 Mg and 6 Sb. Through its 6 O, Sb shares a face with 1 Mg, edges with 3 Mg, and corners with 3 Mg and 6 Sc.", "The formation energy is relative to hcp Mg, hcp Sc (ferromagnetic in r²SCAN, unlike the real metal; the moments lower that metal by about 40 meV per Sc atom), rhombohedral Sb and O₂ molecules.", "The relaxed crystal is itself among the listed phases, one from Alexandria.", "No moments survive from a start with parallel spins.", "The band gap is indirect, from a point near k = (0.35, 0.19, 0.35) to Γ. The least direct gap lies at Γ. Here k is in the reciprocal axes of the conventional cell."]}, "run_times": {"relaxation_and_ground_state": ["The learned potential PET-MAD, first guess at the structure, which DFT may not use (10 atoms): 11 s on 4 vCPUs (AMD EPYC).", "r²SCAN single point, 3 runs (10 atoms): from 4 s (4×4×4 k-mesh) to 10 s (98 k-points, spin-polarised) on 4 vCPUs, summing to 21 s.", "r²SCAN relaxation (10 atoms, 98 k-points, 5 steps): 5 s on 4 vCPUs (AMD EPYC 9R45).", "r²SCAN single point with band energies, 3 runs (10 atoms, 98 k-points): from 6 s (bands at 91 k-points) to 9 s (bands at 18 k-points) on 4 vCPUs, summing to 21 s.", "r²SCAN+SOC single point with band energies (10 atoms, 4×4×4 k-mesh, bands at 9 k-points): 17 s on 4 vCPUs (Intel Xeon Platinum 8488C).", "Together these used 5.0 vCPU-minutes."]}}